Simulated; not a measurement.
{"formula": "Ce3Ni2Ga2", "space_group": "Pbcm", "property": "electric field gradients and quadrupole couplings", "method": {"name": "r²SCAN", "program": "our DFT code", "known_error": "In our tests on 74 crystals, none a known magnet or with a U, 83 quadrupole couplings lay typically 10% from the measured ones, but small ones can be far off, and in four salts with nearly degenerate d orbitals Fe's Mössbauer splittings were mostly 1.6 to 3 times too large."}, "notes": ["The gradients are for atoms at rest. Vzz is the tensor's principal value of largest size. A coupling is the size of eQVzz/h, for the isotope's tabulated quadrupole moment Q (Stone, IAEA, INDC(NDS)-0833, 2021). A site's number counts its element's sites in the structure's order.", "Spin–orbit coupling is left out, which can move the gradients at and beside Ce. In our tests it moved some heavy elements' by next to nothing, and Bi's in Bi₂Se₃ by over half.", "The gradient at Ni is less sure than the known error says. In our repeats of gradients over 0.3 × 10²¹ V/m² that passed our other checks, our DFT code's and VASP's sizes differed by over a quarter at 17 of 48 sites of Ni and 12 of 44 of Ir, against 4% of all others.", "The gradients are those of the magnetic state, whose order, uneven filling of the orbitals or slight distortion can give a site a gradient or an asymmetry that the structure's symmetry forbids. Where it makes a site's atoms differ, the largest is given. An NQR line leaves out the hyperfine field of that order, which would split it.", "The remaining notes are on the crystal's structure and ground state.", "r²SCAN leaves the 4f electron of trivalent Ce at the Fermi level, which can make an insulator a metal. A partly filled 4f shell has several states in r²SCAN, and a calculation can end in one that is up to 0.1 eV per atom above the lowest.", "r²SCAN can give a metal moments that are too large, or that the real one lacks, and can choose the wrong order."], "caution": "Some of these results are doubtful; see the notes after them.", "structure": {"cell": {"a": 5.64, "b": 8.128, "c": 12.753}, "sites": [["Ce", "4d", 0.1494, 0.2445, 0.25], ["Ce", "8e", 0.3419, 0.5983, 0.0943], ["Ni", "8e", 0.1148, 0.5352, 0.5873], ["Ga", "4c", 0.1495, 0.25, 0], ["Ga", "4d", 0.3408, 0.8932, 0.25]], "relaxed_in": "r²SCAN", "starting_structure": "a calculated one from the Materials Project"}, "values": {"sites": {"Ce1": {"Vzz_1e21_V_per_m2": null}, "Ce2": {"Vzz_1e21_V_per_m2": null}, "Ni": {"Vzz_1e21_V_per_m2": 9.34, "asymmetry": 0.09, "isotope": "61Ni", "quadrupole_coupling_size_MHz": 36.6, "highest_NQR_line_MHz": 18.3}, "Ga1": {"Vzz_1e21_V_per_m2": -2.65, "asymmetry": 0.18, "Vzz_axis": "at 52° to its shortest bond (to Ni)", "isotope": "69Ga", "quadrupole_coupling_size_MHz": 10.9, "highest_NQR_line_MHz": 5.5}, "Ga2": {"Vzz_1e21_V_per_m2": -0.36, "asymmetry": 0.43, "Vzz_axis": "at 82° to its shortest bond (to Ni)", "isotope": "69Ga", "quadrupole_coupling_size_MHz": 1.5, "highest_NQR_line_MHz": 0.77}}}, "ground_state": {"method": "r²SCAN", "program": "our DFT code", "energy_above_hull_meV_per_atom": 40, "magnetic_order": "ferromagnetic", "kind_of_order_is_decided_in_this_method": false}, "notes_on_the_results": {"notes": ["In 10²¹ V/m², Vzz comes out as +8.93 (asymmetry 0.15) at Ce1 and +9.36 (asymmetry 0.52) at Ce2. That isn't given as a value, since the f shell may be partly filled, and this calculation can't be relied on for which of its orbitals are filled.", "By Löwdin's projections, Ga1's p orbital along the axis of Vzz holds 0.88 electrons, and the two across it 0.82 each on average; Ga2's p orbital along the axis of Vzz holds 0.80 electrons, and the two across it 0.83 each on average. These counts move charge from anions to cations, so they compare only between sites with like neighbours, and to about 0.03 electron. In our tests an imbalance of under 0.2 electron followed the gradient poorly.", "At Ni, a coarser mesh of k-points may change the gradient by up to a quarter, or by 0.04 × 10²¹ V/m² where it is small.", "The remaining notes are on the crystal's structure and ground state.", "The magnetic order is undecided, since the lowest states are too close to rank with confidence."]}, "run_times": {"this_property": ["Our DFT code, r²SCAN single point with electric field gradients, with its SCF unconverged, 2 runs (28 atoms, spin-polarised): 10 min (108 k-points) and 16 min (168 k-points) on 16 vCPUs (Intel Xeon).", "Our DFT code, r²SCAN single point with electric field gradients, 2 runs (28 atoms, spin-polarised): 10 min (108 k-points) and 21 min (168 k-points) on 32 vCPUs.", "Our DFT code, r²SCAN single point, with its SCF unconverged (28 atoms, 168 k-points, spin-polarised): 18 min on 16 vCPUs (Intel Xeon).", "Our DFT code, r²SCAN single point (28 atoms, 168 k-points, spin-polarised): 31 min on 32 vCPUs (AMD EPYC).", "Together these used 45 vCPU-hours."]}}